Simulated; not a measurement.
{"formula": "Mg2Sn3O8", "space_group": "C2/m", "property": "spin–orbit splittings at the band edges", "method": {"name": "r²SCAN with spin–orbit coupling", "program": "dft", "known_error": "In our tests on 11 semiconductors with no atom heavier than tellurium, r²SCAN's split-off energies were typically 5% under the measured ones (in Carrier and Wei, arXiv:cond-mat/0403409), while its gaps are usually too narrow, and its spin splittings have had only one test against measurement (Sakano et al., arXiv:1205.3005)."}, "notes": ["The bands, and so the gap, were made self-consistent with spin–orbit coupling, with no atom moved.", "The crystal has an inversion, which with time reversal keeps every level twofold, so no band's spins are split.", "Coordinates of k are in the reciprocal axes of the conventional cell.", "The remaining notes are on the crystal's structure and ground state.", "The gap in r²SCAN is typically 20 to 30% too narrow, by our tests."], "values": {"r²SCAN_gap_without_the_coupling_eV": 3.13, "r²SCAN_gap_with_the_coupling_eV": 3.13, "valence_top_at": "near k = (0.75, 0.33, 0.23)", "conduction_bottom_at": "Γ", "valence_spin_splitting_meV": 0, "valence_spin_splitting_coefficient_α_eV_Å": 0, "conduction_spin_splitting_meV": 0, "conduction_spin_splitting_coefficient_α_eV_Å": 0}, "structure": {"cell": {"a": 10.017, "b": 6.127, "c": 5.353, "beta": 100.27}, "sites": [["Mg", "4i", 0.2951, 0, 0.9226], ["Sn", "2a", 0, 0, 0], ["Sn", "4h", 0, 0.2576, 0.5], ["O", "4i", 0.1046, 0, 0.364], ["O", "4i", 0.3946, 0, 0.6333], ["O", "8j", 0.124, 0.2271, 0.8625]], "relaxed_in": "r²SCAN", "starting_structure": "a calculated one from the Materials Project"}, "ground_state": {"method": "r²SCAN", "program": "dft", "energy_above_hull_meV_per_atom": 90, "magnetic_order": "none"}, "notes_on_the_results": {"notes": ["Without the coupling, neither edge is a threefold level that lies clear of the other bands, so no split-off energy is given.", "The remaining notes are on the crystal's structure and ground state.", "Another structure of this formula, one from the Materials Project in space group P6_3mc, lies 24 meV per atom below the crystal."]}, "run_times": {"this_property": ["r²SCAN+SOC single point with band energies (13 atoms, 60 k-points, with a search for the band edges over many further k-points): 10 s on 16 vCPUs (AMD EPYC)."]}}